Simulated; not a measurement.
{"formula": "Sc4NiPt2Ag", "space_group": "R-3m", "property": "relaxed structure and formation energy", "method": {"name": "r²SCAN", "program": "dft", "known_error": "On alloys and other crystals with few anions or none in our tests, it missed measured formation enthalpies by 0.05 eV per atom and volumes by 1.5% on average. Its competing phases and elements may have used any of our builds. Put on one zero, their energies agreed within 0.13 meV per atom in nine of ten, but about one magnetic run in fifty ended in another state."}, "notes": ["A learned potential took the relaxation's first steps, and DFT finished it. No distortion of lower symmetry was looked for, except any that an order of spins or orbitals brings, so the crystal may be unstable against one.", "The values with spin–orbit coupling rest on a further run, with no atom moved. All the others leave it out.", "The hull is built from a list of measured and predicted phases of these elements, in the same method. Most of those were relaxed by a learned potential and then loosely by DFT, which in a few left the potential's cell as it was.", "In our tests the cohesive energies of 22 transition metals missed by 0.4 eV per atom on average, and a compound carries its elements' errors in proportion.", "The states at the Fermi level are averaged over about 0.1 eV.", "A label such as Sc1 counts that element's sites, in the structure's order.", "The formation energy is relative to hcp Sc (ferromagnetic in r²SCAN, unlike the real metal; the moments lower that metal by about 40 meV per Sc atom), ferromagnetic fcc Ni, fcc Pt and fcc Ag.", "Our list of phases has no other structure of this formula, so none was compared."], "structure": {"cell": {"a": 4.639, "c": 22.763}, "sites": [["Sc", "6c", 0, 0, 0.1202], ["Sc", "6c", 0, 0, 0.3712], ["Ni", "3a", 0, 0, 0], ["Pt", "6c", 0, 0, 0.2502], ["Ag", "3b", 0, 0, 0.5]], "relaxed_in": "r²SCAN", "before_relaxation": {"source": "a calculated one from the Alexandria database", "space_group": "R-3m", "cell": {"a": 4.668, "c": 22.928}, "sites": [["Sc", "6c", 0, 0, 0.1201], ["Sc", "6c", 0, 0, 0.3711], ["Ni", "3a", 0, 0, 0], ["Pt", "6c", 0, 0, 0.25], ["Ag", "3b", 0, 0, 0.5]]}}, "values": {"formation_energy_eV_per_atom": -0.862, "energy_above_hull_meV_per_atom": 8, "cohesive_energy_eV_per_atom": 5.24, "band_gap_eV": 0.0, "states_at_fermi_level_per_eV_per_atom": 0.59, "unenhanced_sommerfeld_coefficient_mJ_per_K2_per_mol_of_atoms": 1.4, "density_g_per_cm3": 8.65, "volume_Å3_per_atom": 17.67, "magnetic_order": "none", "formation_energy_with_spin_orbit_eV_per_atom": -0.855, "band_gap_with_spin_orbit_eV": 0.0, "states_at_fermi_level_with_spin_orbit_per_eV_per_atom": 0.62, "dimensions_of_bonding": 3, "is_polar": false, "nearest_neighbours_Å": {"Sc–Ni": 2.74, "Sc–Pt": 2.75, "Sc–Ag": 2.88}, "neighbours": {"Sc1": "1 Ni at 2.74 Å, 4 Pt (3 at 2.81 and 1 at 2.96 Å), 3 Ag at 2.88 Å and 6 Sc (3 at 3.27 and 3 at 3.41 Å)", "Sc2": "4 Pt (1 at 2.75 and 3 at 2.87 Å), 3 Ni at 2.81 Å, 1 Ag at 2.93 Å and 6 Sc (3 at 3.18 and 3 at 3.27 Å)", "Ni": "8 Sc (2 at 2.74 and 6 at 2.81 Å) and 6 Pt at 3.28 Å", "Pt": "8 Sc at 2.75 to 2.96 Å, 3 Ni at 3.28 Å and 3 Ag at 3.28 Å", "Ag": "8 Sc (6 at 2.88 and 2 at 2.93 Å) and 6 Pt at 3.28 Å"}, "lowest_mixture_of_other_formulas": [{"formula": "Sc3Pt2", "space_group": "P-3m1", "share_of_atoms": 0.625, "formation_energy_eV_per_atom": -1.157, "structure_is_from": "OQMD"}, {"formula": "ScAg2", "space_group": "I4/mmm", "share_of_atoms": 0.188, "formation_energy_eV_per_atom": -0.292, "structure_is_from": "the Materials Project"}, {"formula": "ScNi2", "space_group": "Fd-3m", "share_of_atoms": 0.188, "formation_energy_eV_per_atom": -0.488, "structure_is_from": "the Materials Project"}], "energy_above_that_mixture_meV_per_atom": 8}, "notes_on_the_results": {"notes": ["The relaxed crystal is itself among the listed phases, one from Alexandria.", "No lower state came from starting with parallel or opposed spins. The first, coarse run had moments, which died in the relaxation."]}, "run_times": {"relaxation_and_ground_state": ["The learned potential PET-OMat, first guess at the structure, which DFT may not use (8 atoms): 7 s on 4 vCPUs (Intel Xeon).", "r²SCAN single point, 7 runs: from 7 s (8 atoms, 256 k-points, light settings) to 28 s (16 atoms, 128 k-points, spin-polarised, light settings) on 4 vCPUs (AMD EPYC), summing to 1.8 min.", "r²SCAN single point, 2 runs (16 atoms, 128 k-points, spin-polarised, light settings): 22 to 25 s each on 16 vCPUs (AMD EPYC).", "r²SCAN relaxation, 2 runs (8 atoms, 256 k-points, spin-polarised, 4 steps): 13 to 14 s each on 16 vCPUs (AMD EPYC).", "r²SCAN single point with band energies (8 atoms, 392 k-points, bands at 154 k-points): 8 s on 16 vCPUs (AMD EPYC).", "r²SCAN single point with density of states (8 atoms, 196 k-points, 1,568-point k-mesh for the density of states): 17 s on 4 vCPUs (AMD EPYC).", "r²SCAN+SOC single point with density of states (8 atoms, 196 k-points, 1,568-point k-mesh for the density of states): 23 s on 16 vCPUs (AMD EPYC).", "Together these used 37 vCPU-minutes."]}}